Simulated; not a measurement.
{"formula": "Ag4Au3Zn", "space_group": "Immm", "property": "relaxed structure and formation energy", "method": {"name": "r²SCAN", "program": "dft", "known_error": "On alloys and other crystals with few anions or none in our tests, it missed measured formation enthalpies by 0.05 eV per atom and volumes by 1.5% on average. Its competing phases and elements may have used any of our builds. Put on one zero, their energies agreed within 0.13 meV per atom in nine of ten, but about one magnetic run in fifty ended in another state."}, "notes": ["A learned potential took the relaxation's first steps, and DFT finished it. No distortion of lower symmetry was looked for, except any that an order of spins or orbitals brings, so the crystal may be unstable against one.", "The values with spin–orbit coupling rest on a further run, with no atom moved. All the others leave it out.", "The hull is built from a list of measured and predicted phases of these elements, in the same method. Most of those were relaxed by a learned potential and then loosely by DFT, which in a few left the potential's cell as it was.", "In our tests the cohesive energies of 22 transition metals missed by 0.4 eV per atom on average, and a compound carries its elements' errors in proportion.", "The states at the Fermi level are averaged over about 0.1 eV.", "A label such as Ag1 counts that element's sites, in the structure's order.", "The formation energy is relative to fcc Ag, fcc Au and hcp Zn.", "Our list of phases has no other structure of this formula, so none was compared."], "values": {"formation_energy_eV_per_atom": -0.047, "energy_above_hull_meV_per_atom": 63, "cohesive_energy_eV_per_atom": 2.95, "band_gap_eV": 0.0, "states_at_fermi_level_per_eV_per_atom": 0.27, "unenhanced_sommerfeld_coefficient_mJ_per_K2_per_mol_of_atoms": 0.65, "density_g_per_cm3": 13.22, "volume_Å3_per_atom": 17.08, "magnetic_order": "none", "formation_energy_with_spin_orbit_eV_per_atom": -0.049, "band_gap_with_spin_orbit_eV": 0.0, "states_at_fermi_level_with_spin_orbit_per_eV_per_atom": 0.28, "dimensions_of_bonding": 3, "is_polar": false, "nearest_neighbours_Å": {"Au–Zn": 2.78, "Ag–Au": 2.79}, "neighbours": {"Ag1": "5 Au (2 at 2.82, 2 at 2.86 and 1 at 3.08 Å), 8 Ag (4 at 2.83 and 4 at 3.34 Å) and 1 Zn at 3.05 Å", "Ag2": "3 Au (2 at 2.79 and 1 at 3.14 Å), 2 Zn at 2.81 Å and 5 Ag (4 at 2.83 and 1 at 3.01 Å)", "Au1": "6 Ag (4 at 2.79 and 2 at 3.08 Å) and 4 Au at 2.80 Å", "Au2": "2 Zn at 2.78 Å, 3 Au (2 at 2.80 and 1 at 2.98 Å) and 5 Ag (2 at 2.82, 2 at 2.86 and 1 at 3.14 Å)", "Zn": "4 Au at 2.78 Å and 6 Ag (4 at 2.81 and 2 at 3.05 Å)"}, "lowest_mixture_of_other_formulas": [{"formula": "Ag3Au", "space_group": "Pm-3m", "share_of_atoms": 0.5, "formation_energy_eV_per_atom": -0.059, "structure_is_from": "the Materials Project"}, {"formula": "AgAu2Zn", "space_group": "P4/mmm", "share_of_atoms": 0.5, "formation_energy_eV_per_atom": -0.162, "structure_is_by_analogy": true}], "energy_above_that_mixture_meV_per_atom": 63}, "structure": {"cell": {"a": 4.692, "b": 4.749, "c": 12.266}, "sites": [["Ag", "4i", 0, 0, 0.2512], ["Ag", "4j", 0.5, 0, 0.1228], ["Au", "2a", 0, 0, 0], ["Au", "4j", 0.5, 0, 0.3787], ["Zn", "2c", 0.5, 0.5, 0]], "relaxed_in": "r²SCAN", "before_relaxation": {"source": "a calculated one from the Alexandria database", "space_group": "Immm", "cell": {"a": 4.841, "b": 4.888, "c": 11.983}, "sites": [["Ag", "4i", 0, 0, 0.2515], ["Ag", "4j", 0.5, 0, 0.1235], ["Au", "2a", 0, 0, 0], ["Au", "4j", 0.5, 0, 0.3781], ["Zn", "2c", 0.5, 0.5, 0]]}}, "notes_on_the_results": {"notes": ["No lower state came from starting with parallel spins."]}, "run_times": {"relaxation_and_ground_state": ["The learned potential PET-MAD, first guess at the structure, which DFT may not use (8 atoms): 13 s on 4 vCPUs (AMD EPYC).", "r²SCAN single point, 5 runs (8 atoms): from 7 s (64 k-points, spin-polarised) to 33 s (768 k-points) on 4 vCPUs (Intel Xeon), summing to 93 s.", "r²SCAN relaxation (8 atoms, 256 k-points, 6 steps): 5 s on 16 vCPUs (AMD EPYC).", "r²SCAN single point with band energies (8 atoms, 432 k-points, bands at 258 k-points): 41 s on 16 vCPUs (AMD EPYC).", "r²SCAN single point with density of states (8 atoms, 144 k-points, 1,152-point k-mesh for the density of states): 23 s on 4 vCPUs (Intel Xeon).", "r²SCAN+SOC single point with density of states (8 atoms, 144 k-points, 1,152-point k-mesh for the density of states): 41 s on 16 vCPUs (Intel Xeon).", "Together these used 32 vCPU-minutes."]}}